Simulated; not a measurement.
{"formula": "Sc4PdGa3", "space_group": "Pmm2", "property": "plasma frequency and Fermi velocity", "method": {"name": "r²SCAN", "program": "The DFT code and BoltzTraP2 26.3.1", "known_error": "In our tests on 28 metals, its plasma frequencies missed the measured ones by 13% in the median and were mostly too high, most of all in the magnets Fe and FeSn, at 1.7 and 2.6 times the measured."}, "notes": ["BoltzTraP2 interpolated the bands from 240 irreducible k-points. The sums over the Fermi surface are at 300 K, without spin–orbit coupling. The plasma frequency is Drude's, unscreened. All electrons are taken to have one mean free path λ, which isn't calculated. Correlations that make electrons heavier are left out."], "values": {"plasma_frequency_eV": 2.96, "rms_fermi_velocity_1e5_m_per_s": 3.34, "resistivity_times_mean_free_path_1e-16_ohm_m2": 20.7, "lowest_plasma_frequency_eV": 1.7, "highest_plasma_frequency_eV": 4.26, "resistivity_times_mean_free_path_along_best_axis_1e-16_ohm_m2": 10.9, "resistivity_times_mean_free_path_along_worst_axis_1e-16_ohm_m2": 52.4}, "structure": {"cell": {"a": 3.513, "b": 4.195, "c": 10.48}, "sites": [["Sc", "1a", 0, 0, 0], ["Sc", "1b", 0, 0.5, 0.3056], ["Sc", "1c", 0.5, 0, 0.5166], ["Sc", "1d", 0.5, 0.5, 0.7975], ["Pd", "1a", 0, 0, 0.7346], ["Ga", "1b", 0, 0.5, 0.5722], ["Ga", "1c", 0.5, 0, 0.2312], ["Ga", "1d", 0.5, 0.5, 0.0774]], "relaxed_in": "r²SCAN", "starting_structure": "a calculated one from the Alexandria database"}, "ground_state": {"method": "r²SCAN", "program": "dft", "energy_above_hull_meV_per_atom": 22, "magnetic_order": "none"}, "notes_on_the_results": {"notes": ["The plasma frequency is 4.26 eV along a, 2.31 along b and 1.70 along c, with a root mean square of 2.96. On their own k-mesh, these sums have 0.58 states per eV and atom at the Fermi level.", "The resistivity times λ is 10.9 × 10⁻¹⁶ Ω m² along a, 29.7 along b and 52.4 along c, with a harmonic mean of 20.7."]}, "run_times": {"this_property": ["r²SCAN single point with band energies (8 atoms, 294 k-points, bands at 100 k-points): 29 s on 4 vCPUs (Intel Xeon).", "r²SCAN single point with band energies, 2 runs (8 atoms, 294 k-points): 13 s (bands at 240 k-points) and 16 s (bands at 320 k-points) on 16 vCPUs (AMD EPYC).", "BoltzTraP2, band interpolation and Boltzmann transport, 2 runs (8 atoms, 8 bands): 3 s (100 irreducible k-points) and 3 s (240 irreducible k-points) on 4 vCPUs (AMD EPYC).", "Together these used 10 vCPU-minutes."]}}